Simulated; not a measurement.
{"property": "adsorption energy", "adsorbate": "HI", "adsorbate_name": "hydrogen iodide", "adsorbate_formula": "HI", "surface": "bare NiSi(010), in the setting Pnma, whose b is the shortest axis", "series": ["Adsorption of the hydrogen halides on bare NiSi(010), in the setting Pnma, whose b is the shortest axis, changing the halogen", "Adsorption of HI on bare silicides and aluminides, changing the compound"], "definition": "The energy of the slab with one adsorbate, less those of the relaxed clean slab and the free adsorbate, so that a negative one means binding. It has no zero-point, thermal or spin–orbit term.", "method": "Plane-wave PAW DFT, with a dipole correction and Gaussian smearing of 0.2 eV, extrapolated to none. r²SCAN+rVV10 relaxed the slabs at a cutoff of 570 eV with a shifted 2×2 mesh, and their energies are single points with a shifted 3×3 mesh. rev-vdW-DF2, vdW-DF2 and RPBE each relaxed the lowest structure and its references again, with no search of its own (so a looser form may be lower in it) and with the slab scaled to its own lattice, at 510 eV (570 for vdW-DF2). The free adsorbate is in a box, at Γ with 0.01 eV of smearing. The DFT code's cutoffs are the middle of a smooth edge, and its single points have its search for lower electronic states. The slab's runs have no spin.", "slab": "The slab was cut from the bulk crystal, with 5 atomic layers. The lowest 2 are held at the bulk's places. Its cell has 40 Ni and 40 Si, and one adsorbate on one side, which is 0.89 per nm².", "search": "The learned potential PET-MAD with D3 and another learned potential proposed poses from 208 starts and 24 further moves. DFT took a few steps in 13 trials, and went on to relax 6. The search was for the whole molecule, and didn't look for its reactions, whose products may lie much lower. Starts were put in contact, so a barrier may lie between the gas and a structure here.", "known_errors": "This sort of face wasn't checked against measurements. On others r²SCAN+rVV10 mostly bound small adsorbates too strongly, with mean errors of 23% for atoms, radicals and CO on bare metals, 31% for other molecules there and 41% on bare conducting compounds. Against the RPA on its own structures, on Cu, Ru, Mo and TiN, r²SCAN+rVV10 bound molecules more strongly by 0.42 eV on average (44%, in 38 cases), and atoms and radicals by 0.45 eV (12%, in 17). rev-vdW-DF2 did so by 21% and 13%. In 70 random cases, two searches that were at least as thorough as this one differed by over 0.05 eV in five (by up to 1.2 eV, or about 50%), and in a sixth only one of them found a minimum with the molecule whole. So a lower structure is missed in a few per cent or more. In 25 cases, 1.3 to 2 times the area moved the energy by 0.02 eV on average (1%), and 0.19 at most. On ten metallic faces two more held layers moved CO's and O's energies by 0.06 eV on average (2%), and by 0.13 at most.", "notes": ["This five-layer slab takes a (1×2) distortion of up to 0.5 Å, which is calculated and not a measured one, and an adsorbate can change it.", "Relaxed again without the adsorbate, the slab ended 0.09 eV below its first form in r²SCAN+rVV10, and the energies count from that lower one. The search was then made again on the lowered slab, and its counts are of that second one."], "adsorption_energy_eV": {"r²SCAN+rVV10": -0.62, "rev-vdW-DF2": -0.53, "vdW-DF2": -0.3, "RPBE": -0.11}, "agreement": "The 4 functionals agree on the sign. They span 0.51 eV, or 82% of r²SCAN+rVV10's value.", "lower_product_from_another_start": {"about": "So in r²SCAN+rVV10 the whole adsorbate is at best metastable. The barrier to this wasn't calculated and may be high, and other products may lie lower.", "binding": "It is split into I (bonded to the surface's Si) and H (bonded to the surface's Si). Within the adsorbate 1 I–H bond opened. Within the slab 4 Ni–Si bonds opened.", "energy_from_the_same_zero_eV": {"r²SCAN+rVV10": -2.33, "rev-vdW-DF2": null, "vdW-DF2": null, "RPBE": -1.73}, "why_null": {"rev-vdW-DF2": "Its slab has another form than the clean one, and like forms are much higher or lower in that functional, so its energy there probably isn't that of the reaction alone.", "vdW-DF2": "Its slab has another form than the clean one, and like forms are much higher or lower in that functional, so its energy there probably isn't that of the reaction alone."}}, "in_r²SCAN+rVV10": {"geometry": {"about": "A bond here is a distance within 0.4 Å of the sum of two covalent radii, or 0.3 Å with H.", "binding": "Its I is bonded to 1 Ni of the surface.", "bonds_to_the_surface": {"adsorbate I to surface Ni": {"ang": [2.63], "bond_index_ICOBI": [0.22]}}, "height_of_its_lowest_I_over_the_outermost_Ni_and_Si_ang": 2.55, "its_most_changed_bonds_free_and_adsorbed_ang": {"I–H": [[1.612, 1.637]]}, "largest_move_in_the_slab_but_for_H_ang": {"Ni": 0.15}, "shortest_distance_to_its_periodic_images_ang": 8.89}, "parts_of_the_energy_eV": {"straining_the_slab": 0.07, "straining_the_adsorbate": 0.01, "joining_the_two_in_those_shapes": -0.7}, "rVV10's_term_within_the_whole_eV": -0.21, "bader_charges_e": {"net_on_the_adsorbate's_atoms": 0.06, "at_its_closest_bonds_before_and_after": {"adsorbate I": [0.06, 0.12], "surface Ni": [-0.4, -0.3]}}, "dipole_of_the_free_adsorbate_debye": 0.48, "work_function_clean_and_covered_eV": [4.69, 4.23], "d_band_centre_of_the_clean_site_from_the_fermi_level_eV": {"Ni": -1.97}, "vibrations": {"about": "Harmonic and unscaled. The slab is fixed but for atoms bonded to the adsorbate (unless 6.5 or more times as heavy as their partner), so some modes are partly the slab's. The zero-point change is with all of it fixed. The adsorbed list has only modes with over 12% of their kinetic energy on the adsorbate, so it may lack the I–Ni stretching against the surface, in which mostly the slab's lighter atom moves. Modes against the surface are rough, and those under 100 cm⁻¹ aren't listed.", "free_per_cm": [2319], "adsorbed_per_cm": [2141, 371, 191], "change_of_zero_point_energy_on_adsorption_eV": 0.03}, "other_relaxed_structures": [{"binding": "Its I is bonded to 1 Ni of the surface.", "closest_bonds": ["adsorbate I to surface Ni, 2.65 Å"], "energy_from_the_same_zero_eV": -0.59}], "structure": {"about": "In Å, from the slab's nearest atom, with z along the outward normal.", "cell_ang": [[10.179, 0.0, 0.0], [0.0, 11.095, 0.0], [0.0, 0.0, 24.0]], "adsorbate": ["I -0.72 -0.83 2.39", "H 0.62 -1.06 3.30"], "nearest_atoms_of_the_slab": ["Ni 0.00 0.00 0.00", "Ni -2.57 0.03 -0.54", "Si 1.42 -1.89 -0.67", "Si -1.26 2.00 -0.29", "Si -1.23 -1.49 -1.55", "Si -3.72 -1.88 -0.61", "Si 1.26 2.07 -0.22", "Ni 2.54 0.03 -0.54", "Si 0.84 0.29 -2.07", "Ni 0.08 -3.37 -1.76"]}}, "as_the_other_functionals_relaxed_it": {"rev-vdW-DF2": {"lattice_longer_by_percent": 0.9, "bond_from_its_I_to_Ni_ang": 2.66}, "vdW-DF2": {"lattice_longer_by_percent": 4.0, "binding": "No atom of it is within bonding distance of the surface, and it has no ordinary hydrogen bond.", "distance_from_its_I_to_Si_ang": 4.02, "clean_slab's_largest_move_from_r²SCAN+rVV10's_scaled_one_ang": 0.5}, "RPBE": {"lattice_longer_by_percent": 1.8, "bond_from_its_I_to_Ni_ang": 2.76}}, "orbital_levels_from_the_vacuum_eV": {"about": "An empty level within 1.2 eV of the vacuum is left out.", "r²SCAN+rVV10": {"free_adsorbate": {"highest_filled": -7.08, "lowest_empty": -1.46}}}, "runs_below": "They are those on the slab with its adsorbate, and any that ran out of memory. The references' had like inputs, and are left out with their warnings. The first steps were stopped after six on purpose, which the DFT code can call a failure.", "run_times": ["relaxations with a learned potential, and not DFT, 2 runs (82 atoms): 20 s each on one shared H100.", "search for poses with the learned potential PET-MAD-S 1.6.0 and D3, 2 runs (82 atoms): 487 to 599 s each on 16 vCPUs (Intel Xeon).", "r²SCAN+rVV10 first steps from several poses in the DFT code, 8 runs (82 atoms): 405 to 1,248 s each on 8 vCPUs (AMD EPYC, Intel Xeon).", "r²SCAN+rVV10 relaxation, 5 runs (82 atoms): 172 to 561 s each on 8 vCPUs (AMD EPYC, Intel Xeon).", "r²SCAN+rVV10 forces at displaced structures, for vibrations, in the DFT code, 2 runs (82 atoms): 1,557 to 1,973 s each on 8 vCPUs (Intel Xeon).", "r²SCAN+rVV10 single point, 5 runs (82 atoms): 339 to 1,086 s each on 8 vCPUs (AMD EPYC, Intel Xeon).", "rev-vdW-DF2 relaxation, 2 runs (82 atoms): 226 to 235 s each on 8 vCPUs (AMD EPYC, Intel Xeon).", "rev-vdW-DF2 single point, 2 runs (82 atoms): 74 to 76 s each on 8 vCPUs (AMD EPYC, Intel Xeon).", "vdW-DF2 relaxation, 2 runs (82 atoms): 435 to 1,659 s each on 8 vCPUs (Intel Xeon).", "vdW-DF2 single point, 2 runs (82 atoms): 153 to 194 s each on 8 vCPUs (Intel Xeon).", "RPBE relaxation, 2 runs (82 atoms): 239 to 258 s each on 8 vCPUs (Intel Xeon).", "RPBE single point, 2 runs (82 atoms): 81 to 130 s each on 8 vCPUs (AMD EPYC, Intel Xeon)."]}